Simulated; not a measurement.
{"formula": "SiC", "crystal": "3C-SiC", "space_group": "F-43m", "property": "how much a point defect lowers the lattice thermal conductivity", "of": {"defect": "As between the atoms", "charge": 5, "unpaired_electrons": 0, "masses_amu": {"As": 74.9}, "1e20_per_cm3_as_percent_of_the_atoms": 0.1}, "series": ["Defects between the atoms in 3C-SiC, at a charge of +5, as scatterers of heat", "As between the atoms in 3C-SiC, at each charge, as a scatterer of heat", "As between the atoms in different crystals, at a charge of +5, as a scatterer of heat"], "method": {"programs": "VASP 6.6.1 for the forces, phono3py 4.13 for three-phonon scattering and the Boltzmann equation, FourPhonon 1.3 for four-phonon scattering, and our own scripts for the sum over the three lowest branches, isotope scattering (by Tamura's formula), relaxations, force constants and T-matrix", "steps": ["The defect's spin and starting structure were taken from a separate search of ours in VASP, among several structures.", "It was relaxed in r²SCAN in supercells of 64 and 216 sites, and from r²SCAN's structure in HSE06 and in PBEsol in 64, each at that method's own lattice constants, in a uniform background charge. Since one k-point can distort a defect in the small supercell, r²SCAN relaxed it there with 4 symmetric ones, and the force that one alone then leaves was taken out of the other two methods' relaxations. Its distances and stretching constants are given for the large supercell in r²SCAN, and for the small one in the other two.", "In each of those, force constants were calculated for the guest and its first neighbours, and for any far-moved or spin-bearing atoms and their neighbours, by moves of ±0.02 Å, with symmetry used for equivalent atoms. In r²SCAN's small supercell that was done for the nearest 22 atoms, out to about the second neighbours, and every method takes the outer ones' part from there. HSE06 and PBEsol take the change from the small supercell to the large one from r²SCAN. Further out, to about 8 Å, the change in the force constants comes from the defect's strain and the pure crystal's third-order constants.", "Each phonon's rate of scattering is the T-matrix's, which holds to all orders for one defect in an endless crystal (after Mingo and others, 2010). It's averaged over the defect's orientations, multiplied by the concentration, and added to the phonon's other rates. A rate that is given for a frequency is a weighted mean over the phonons within about 12% of it, each scaled to it as the fourth power (or within about 20% and as the square, for the pure crystal's). So near a sharp resonance it can be far from the rate at that very frequency. Mass and bonds interfere, so their separate parts don't add up to the whole. A resonance here is a frequency at which one scattering channel's phase shift rises through an odd multiple of π/2, where that channel scatters as strongly as it can. It may be sharp or very broad, and is counted only if the shift goes on by at least 0.1π before it falls back. The shifts are found with the crystal's spectrum smoothed over about 0.2% of its highest frequency, so a resonance that needs a sharper feature of that spectrum, such as a flat band's edge, isn't counted. In 200 tests on coarser grids of frequencies and wavevectors, 96% gave the same result within 3%. In the others the lowest resonance moved by up to 60%, or was found on only one grid.", "The pure crystal was relaxed in each method, at 0 K and with no thermal expansion. HSE06's was relaxed in r²SCAN with the hybrid's change in the forces and stress added, as found in a supercell of 64 atoms.", "Its harmonic force constants come from moving each atom by ±0.02 Å, in r²SCAN in a supercell of 216 atoms. HSE06's and PBEsol's are those, plus the method's own difference from r²SCAN in 64 atoms. Each supercell has one k-point, away from Γ, and a cutoff of 420 eV. The dipoles' long-range part has VASP's Born charges in PBEsol, and the electronic permittivity in r²SCAN from our DFT code. It's multiplied by 1.02 in HSE06 and 0.92 in PBEsol, as fitted to their distant force constants.", "Its third- and fourth-order constants were fitted to the forces in small, randomly shaken supercells, in r²SCAN and in PBEsol. HSE06 has no fit of its own. It takes r²SCAN's, with the third order multiplied by 1.02, the ratio of the two methods' cubic forces in one shaken supercell.", "The conductivity is the lattice's alone, with three-phonon, four-phonon and natural isotope scattering, and is a mean over directions unless one is named. Relaxation times were summed over a mesh of 29,791 wavevectors, except in the three lowest branches, which our own script summed over 6,000 distinct ones that crowd towards Γ. There the three- and four-phonon rates are interpolated, with the three-phonon ones near Γ calculated on meshes two and four times as fine. For longer waves than were calculated, both are taken to fall as the square of the frequency. What the full solution of the Boltzmann equation adds to the relaxation times' result was taken from a mesh of 9,261 wavevectors, and the tunnelling between branches was added."], "known_error": "This method missed our pass mark against measurements at 300 K. For 11 impurities that give few free carriers, r²SCAN's added thermal resistivity is typically off by a factor of 1.6, either way, where the mark was 1.5. The worst three are off by 2.5 to 3, and the conductivity itself typically by 22%. Of 21 pairs of their samples that differ clearly, 15 are in the right order. A twelfth impurity gave no result. No interstitial is in that check. It's much worse for dopants that give free carriers. For five in Si, 3C-SiC and GaN, the measured added resistivity is typically four times r²SCAN's, and can be far more, probably because the carriers' own scattering is left out. So these values aren't those of a crystal with that many free carriers. The change in the force constants is cut off beyond the nearest atoms, in every method alike. Against r²SCAN's own forces for a frozen sound wave, on ten dopants, that put the bonds' part of the scattering off by about 10% in the middle of the acoustic band, and by a typical factor of 1.5 (2.7 at worst) at the lowest frequencies tested, either way. Against published calculations of 12 defects, r²SCAN's added resistivity is within 40% for nine. For three shallow dopants it's about two to four times smaller than theirs, which we haven't explained."}, "results": {"r²SCAN": {"mean_conductivity_at_300_K_without_free_carriers_W_per_m_K": {"pure": 477, "1e17 per cm³": 475, "1e18 per cm³": 456, "1e19 per cm³": 351, "1e20 per cm³": 169, "1e21 per cm³": 55.1}, "defects_per_cm3_that_lower_it_by": {"a tenth": 2.6e+18, "half": 3.9e+19}, "with_1e20_defects_per_cm3": {"fall_at_300_K_percent": 65, "added_thermal_resistivity_at_300_K_m_K_per_kW": 3.8, "conductivity_at_300_K_with_part_of_the_scattering_W_per_m_K": {"the change of the bonds alone, as if the guest had no mass": 241}, "other_conductivities_W_per_m_K": {"at 200 K": {"pure": 921, "with_defects": 247}, "at 400 K": {"pure": 317, "with_defects": 132}, "at 600 K": {"pure": 190, "with_defects": 96.3}, "with boundaries that limit free paths to 20 nm, at 300 K": {"pure": 37.9, "with_defects": 23.2}, "with boundaries that limit free paths to 100 nm, at 300 K": {"pure": 115, "with_defects": 43.8}, "with boundaries that limit free paths to 1000 nm, at 300 K": {"pure": 282, "with_defects": 77.1}}, "below_which_half_of_the_heat_is_carried_by_relaxation_times_at_300_K": {"frequency_THz": {"pure": 5.7}, "free_path_nm": {"pure": 470}}, "mean_scattering_rates_of_phonons_at_300_K_per_ns": {"2 THz": {"by_the_defects": 0.58, "by_their_bonds_alone": 0.12, "in_the_pure_crystal": 1.9}, "3 THz": {"by_the_defects": 3.4, "by_their_bonds_alone": 0.78, "in_the_pure_crystal": 9.2}, "4 THz": {"by_the_defects": 14, "by_their_bonds_alone": 3.3, "in_the_pure_crystal": 8.1}, "6 THz": {"by_the_defects": 190, "by_their_bonds_alone": 25, "in_the_pure_crystal": 25}, "8 THz": {"by_the_defects": 240, "by_their_bonds_alone": 170, "in_the_pure_crystal": 28}, "12 THz": {"by_the_defects": 260, "by_their_bonds_alone": 270, "in_the_pure_crystal": 100}}}, "lowest_resonance": {"frequency_THz": 6.8}, "the_guest's_neighbours": [{"to": "1 C", "distance_Å": 1.91, "stretching_constant_eV_per_Å2": 11.7}, {"to": "3 C", "distance_Å": 1.93, "stretching_constant_eV_per_Å2": 10.4}], "principal_stiffnesses_against_moving_that_atom_alone_eV_per_Å2": {"As": [28.0, 28.0, 29.6]}}, "HSE06": {"mean_conductivity_at_300_K_without_free_carriers_W_per_m_K": {"pure": 517, "1e17 per cm³": 514, "1e18 per cm³": 493, "1e19 per cm³": 373, "1e20 per cm³": 175, "1e21 per cm³": 56.7}, "defects_per_cm3_that_lower_it_by": {"a tenth": 2.4e+18, "half": 3.6e+19}, "with_1e20_defects_per_cm3": {"fall_at_300_K_percent": 66, "added_thermal_resistivity_at_300_K_m_K_per_kW": 3.8, "conductivity_at_300_K_with_part_of_the_scattering_W_per_m_K": {"the change of the bonds alone, as if the guest had no mass": 252}, "other_conductivities_W_per_m_K": {"at 200 K": {"pure": 986, "with_defects": 254}, "at 400 K": {"pure": 344, "with_defects": 138}, "at 600 K": {"pure": 207, "with_defects": 101}, "with boundaries that limit free paths to 20 nm, at 300 K": {"pure": 39.1, "with_defects": 23.9}, "with boundaries that limit free paths to 100 nm, at 300 K": {"pure": 121, "with_defects": 45.4}, "with boundaries that limit free paths to 1000 nm, at 300 K": {"pure": 305, "with_defects": 80.3}}, "below_which_half_of_the_heat_is_carried_by_relaxation_times_at_300_K": {"frequency_THz": {"pure": 5.8}, "free_path_nm": {"pure": 510}}, "mean_scattering_rates_of_phonons_at_300_K_per_ns": {"2 THz": {"by_the_defects": 0.58, "by_their_bonds_alone": 0.12, "in_the_pure_crystal": 1.9}, "3 THz": {"by_the_defects": 3.4, "by_their_bonds_alone": 0.8, "in_the_pure_crystal": 8.5}, "4 THz": {"by_the_defects": 13, "by_their_bonds_alone": 3.4, "in_the_pure_crystal": 7.4}, "6 THz": {"by_the_defects": 180, "by_their_bonds_alone": 26, "in_the_pure_crystal": 22}, "8 THz": {"by_the_defects": 230, "by_their_bonds_alone": 160, "in_the_pure_crystal": 28}, "12 THz": {"by_the_defects": 260, "by_their_bonds_alone": 270, "in_the_pure_crystal": 91}}}, "lowest_resonance": {"frequency_THz": 6.8}, "the_guest's_neighbours": [{"to": "1 C", "distance_Å": 1.9, "stretching_constant_eV_per_Å2": 13.0}, {"to": "3 C", "distance_Å": 1.92, "stretching_constant_eV_per_Å2": 12.1}], "principal_stiffnesses_against_moving_that_atom_alone_eV_per_Å2": {"As": [29.3, 29.3, 31.0]}}, "PBEsol": {"mean_conductivity_at_300_K_without_free_carriers_W_per_m_K": {"pure": 463, "1e17 per cm³": 460, "1e18 per cm³": 442, "1e19 per cm³": 335, "1e20 per cm³": 156, "1e21 per cm³": 51.4}, "defects_per_cm3_that_lower_it_by": {"a tenth": 2.4e+18, "half": 3.6e+19}, "with_1e20_defects_per_cm3": {"fall_at_300_K_percent": 66, "added_thermal_resistivity_at_300_K_m_K_per_kW": 4.2, "conductivity_at_300_K_with_part_of_the_scattering_W_per_m_K": {"the change of the bonds alone, as if the guest had no mass": 223}, "other_conductivities_W_per_m_K": {"at 200 K": {"pure": 892, "with_defects": 229}, "at 400 K": {"pure": 306, "with_defects": 122}, "at 600 K": {"pure": 182, "with_defects": 89.0}, "with boundaries that limit free paths to 20 nm, at 300 K": {"pure": 37.5, "with_defects": 22.9}, "with boundaries that limit free paths to 100 nm, at 300 K": {"pure": 113, "with_defects": 42.9}, "with boundaries that limit free paths to 1000 nm, at 300 K": {"pure": 279, "with_defects": 74.6}}, "below_which_half_of_the_heat_is_carried_by_relaxation_times_at_300_K": {"frequency_THz": {"pure": 5.5}, "free_path_nm": {"pure": 510}}, "mean_scattering_rates_of_phonons_at_300_K_per_ns": {"2 THz": {"by_the_defects": 0.69, "by_their_bonds_alone": 0.15, "in_the_pure_crystal": 2.6}, "3 THz": {"by_the_defects": 4.1, "by_their_bonds_alone": 1.0, "in_the_pure_crystal": 8.7}, "4 THz": {"by_the_defects": 18, "by_their_bonds_alone": 4.5, "in_the_pure_crystal": 7.2}, "6 THz": {"by_the_defects": 240, "by_their_bonds_alone": 36, "in_the_pure_crystal": 25}, "8 THz": {"by_the_defects": 240, "by_their_bonds_alone": 190, "in_the_pure_crystal": 32}, "12 THz": {"by_the_defects": 260, "by_their_bonds_alone": 280, "in_the_pure_crystal": 100}}}, "lowest_resonance": {"frequency_THz": 6.4}, "the_guest's_neighbours": [{"to": "1 C", "distance_Å": 1.91, "stretching_constant_eV_per_Å2": 12.2}, {"to": "3 C", "distance_Å": 1.93, "stretching_constant_eV_per_Å2": 11.2}], "principal_stiffnesses_against_moving_that_atom_alone_eV_per_Å2": {"As": [26.8, 26.8, 28.4]}}}, "agreement": "At 300 K, 1e20 of these defects per cm³ lower the mean conductivity by 65% in r²SCAN, 66% in HSE06 and 66% in PBEsol. So the methods agree closely on the added resistivity, whose largest value is 1.12 times the smallest. The lowest resonance is at 6.8 THz in r²SCAN, 6.8 THz in HSE06 and 6.4 THz in PBEsol.", "structure": {"host": {"cell_in_Å": {"r²SCAN": {"a": 4.354}, "HSE06": {"a": 4.344}, "PBEsol": {"a": 4.358}}, "sites_in_r²SCAN": [["Si", "4a", 0.0, 0.0, 0.0], ["C", "4c", 0.25, 0.25, 0.25]], "starting_structure": "a measured one from the Crystallography Open Database"}, "the_guest's_place_in_r²SCAN_as_fractions_of_the_cell": [0.004, 0.504, 0.504], "nearby_atoms_in_r²SCAN_in_Å_from_the_guest_with_x_along_a_and_y_in_the_plane_of_a_and_b": [["As", 0.0, 0.0, 0.0], ["C", 1.1, 1.1, 1.1], ["C", -1.11, -1.11, 1.13], ["C", -1.11, 1.13, -1.11], ["C", 1.13, -1.11, -1.11], ["Si", -0.03, 2.19, 2.19], ["Si", 2.19, -0.03, 2.19], ["Si", 2.19, 2.19, -0.03], ["Si", -2.22, 0.02, 2.21], ["Si", -2.22, 2.21, 0.02], ["Si", 0.02, -2.22, 2.21], ["Si", -2.21, -2.21, 0.18], ["Si", -2.21, 0.18, -2.21], ["Si", 2.21, -2.22, 0.02], ["Si", 0.18, -2.21, -2.21], ["Si", 0.02, 2.22, -2.22], ["Si", 2.22, 0.02, -2.22]]}, "notes": {"on all the methods": ["These values are for this defect alone, spread at random, with no clusters or precipitates. The higher concentrations may be far more than the crystal can dissolve.", "A charged defect comes with free carriers or with other defects that balance its charge, and their own scattering is left out, as is any heat that carriers conduct. For a shallow dopant, the free carriers can scatter more than the dopant does.", "The charge's pull on the ions is included only within the supercell. In 16 tests in r²SCAN, carrying it on to 11 Å by Coulomb's law typically raised the added resistivity by about 10% (from −4 to +21%), so it's probably a little low here, unless other charges screen that pull. The rates at the lowest frequencies typically rose by half, and at most nearly threefold, while some others fell. In 56 more tests it moved the lowest resonance by over 10% in about a tenth, and at most by a factor of two.", "Spin–orbit coupling is left out.", "In r²SCAN, the added resistivity at 1e20 per cm³ changes by 6.3% without the finest mesh of wavevectors, by relaxation times, and by under 0.1% if the second neighbours' own force constants come from the strain alone.", "The pure crystal's own force constants and scattering rates were calculated once beforehand, in 93 core-hours, which the runs below leave out.", "VASP prints its BRMIX warning once in a charged cell's first, rough run, since that starts from neutral atoms' density. That one is harmless."]}, "run_times": ["r²SCAN relaxation in VASP, 2 runs (65 to 217 atoms): 288 to 1,549 s each on 32 vCPUs (AMD EPYC).", "r²SCAN relaxation in VASP (65 atoms): 37 s on 16 vCPUs (Intel Xeon).", "r²SCAN force constants in VASP (65 atoms): 1,154 s on 16 vCPUs (Intel Xeon).", "the change in the force constants, and the supercell's stability, 8 runs: 1 to 3 s each on 4 vCPUs (AMD EPYC, Intel Xeon).", "r²SCAN force constants in VASP, 6 runs (217 atoms): 852 to 1,197 s each on 32 vCPUs (AMD EPYC, Intel Xeon).", "the T-matrix, and the Boltzmann equation in phono3py, 3 runs: 279 to 495 s each on 16 vCPUs (AMD EPYC).", "the scattering's phase shifts, for any resonances, 3 runs: 82 to 100 s each on 16 vCPUs (AMD EPYC).", "HSE06 relaxation in VASP (65 atoms): 344 s on 16 vCPUs (AMD EPYC).", "HSE06 force constants in VASP (65 atoms): 1,375 s on 16 vCPUs (Intel Xeon).", "PBEsol relaxation in VASP (65 atoms): 70 s on 16 vCPUs (AMD EPYC).", "PBEsol force constants in VASP (65 atoms): 299 s on 16 vCPUs (Intel Xeon)."]}